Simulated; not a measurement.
{"property": "core-level binding energies and their shifts (XPS)", "surface": "β-Si₃N₄(0001) with 6.0 NH₂ and 6.0 NH per nm²", "species": "Zr(NEtMe)4 (tetrakis(ethylmethylamido)zirconium), adsorbed whole. No atom of it is within bonding distance of the surface. It accepts 3 hydrogen bonds.", "structure_from": "r²SCAN+rVV10 in our DFT code relaxed it, after a search with a learned potential. It's the lowest structure found in which the adsorbate stays whole, and its reactions, which may lead lower, weren't searched for. In that functional it lies at -0.97 eV from the clean slab and the free adsorbate.", "series": ["Core levels after adsorption of compounds of Zr on β-Si₃N₄(0001) with 6.0 NH₂ and 6.0 NH per nm², changing the ligands", "Core levels after adsorption of Zr(NEtMe)4 on NHx-ended nitrides, changing the nitride", "Core levels after adsorption of Zr(NEtMe)4 on the metals, nitrides and oxides that meet in selective deposition, changing the surface", "Core levels after adsorption of Zr(NEtMe)4 on β-Si₃N₄(0001), changing how the surface is ended"], "slab": "The slab was cut from the bulk crystal, with five atomic planes. Its lowest layers are held at the bulk's places, and their cut bonds are capped with H. Its top was annealed with the learned potential PET-MAD-S 1.6, and r²SCAN+rVV10 then chose among several forms. Here its cell has 45 Si, 73 N, 77 H, Zr and 12 C in all, on 1.50 nm², which makes 0.67 of the added species per nm². The crystal's own narrow channels run straight through the slab, to its held back.", "definition": "A binding energy is the energy that takes one electron out of that atom's core shell, with the other electrons relaxed and the nuclei held, as in the main line of an X-ray photoelectron spectrum (XPS). It counts from the clean face's vacuum level, with the substrate's own lines held where they are on the clean face, as spectra are aligned in practice. A measured spectrum counts from the sample's Fermi level, and so lies several eV lower, so it's the distances between the lines here, the substrate's included, that compare with one. A shift is this line less the other, so that a positive one is a higher binding energy. Its initial-state part is the change in the depth of the shell's Kohn–Sham level without a hole, and its final-state part is the rest, which is negative where the hole is better screened. Satellites, multiplets and vibrations are left out.", "method": "Plane-wave PAW DFT in VASP 6.6.1, in r²SCAN, HSE06 and PBEsol, all on that one structure, with a cutoff of 450 eV, real-space projectors, Gaussian smearing of 0.05 eV, the Γ point, and the Coulomb kernel cut off across the vacuum. The PAW files are Si_GW, N_GW, H, Zr_sv and C. Each energy is the difference of two self-consistent total energies, with and without the hole (ΔSCF). The hole is spherical and has no spin, and the rest of the core is frozen. The runs have no spin. The electron leaves the slab. Our own classical correction turns the thin slab, with a hole in every cell, into a thick solid with one hole. It treats the hole as a charge in a layered dielectric (after Komsa and Pasquarello, Phys. Rev. Lett. 110, 095505, 2013), whose permittivity is the slab's own answer to a field in r²SCAN. With a hole the bands' fillings are held, with few or no empty bands, so VASP's warnings of too few bands and of their order are expected. The energy is minimised until a step gains under 3 meV, or for at most 16 steps (twice, if those still gain over 30), in PBEsol from the ground state's orbitals, and then in each other functional from the last one's. That aims at the state which grows out of the ground state, though where the hole pulls an empty level down, electrons can drift into it. Charges are Bader's, from critic2, and count the hole's own. They're only a rough guide to a shift, since a hole makes its atom's basin swell, and the border between two atoms of one element moves easily. So a species' gain of Bader electrons overstates what the hole draws from the slab, most of all where its atom is bonded to the surface. A bond here is a distance within about 0.4 Å of the sum of two covalent radii.", "scale": "The calculation gives only differences, so each functional is made to match one measured line of each element, which no shift depends on: Zr 3d5/2 at 178.8 eV from the Fermi level in zirconium (as given by the X-Ray Data Booklet), with HSE06 made to match r²SCAN on ZrCl4 gas instead; N 1s at 405.52 eV in NH3 gas (as given by Jana and Herbert, 2023); C 1s at 290.84 eV in CH4 gas (as given by Wang and Chong, 2025); Si 2p3/2 at 107.1 eV in SiH4 gas (our estimate from the 107.3 eV that Ozaki et al., 2016 give for Si 2p, which we take for the doublet's centre). ", "known_errors": "Our lab check was on OH, water and small molecules on oxides, half of them on TiO₂. r²SCAN missed 14 measured shifts between two lines of one element in one sample by 0.30 eV on average, or 11% of their mean size (HSE06 by 0.31 eV and PBEsol by 0.29 eV), and by 1.1 at most, and had the right sign in 14 of the 14 of 0.2 eV or more. It missed 4 distances between lines of unlike elements by 0.34 eV on average, or 0.16% (HSE06 by 0.26 eV and PBEsol by 0.53 eV), and by 0.5 at most. That met our own marks. It had no case like this one, with such a species on this sort of substrate, so these values' errors may be larger. A transition metal's own line in a compound is less sure: r²SCAN missed 6 measured shifts of Ti, Cr, Fe and Co between gases by 0.45 eV on average, or 18% (HSE06 by 0.30 eV). The scale of Zr is set in a metallic crystal, and carries over to other materials less well. On such scales r²SCAN's binding energies of gases were off from measurements by -0.1 to +0.1 eV for Sn, -1.2 to -0.3 eV for Ti, -1.1 to -0.3 eV for Cr, +0.3 to +0.4 eV for Fe and +0.2 to +0.9 eV for Co (at most 0.3%), and no other element was tested. A distance between such a line and another element's has that error too, and shifts between like compounds should be surer. On the molecules by which we chose the PAW files, r²SCAN's shifts differed on average from those of all-electron PySCF, whose whole core relaxes, by 0.05 eV for Zr (2%; 4 molecules; 0.05 eV in the final-state part alone), 0.04 eV for N (1%; 8 molecules; 0.02 eV in the final-state part alone), 0.05 eV for C (1%; 10 molecules; 0.03 eV in the final-state part alone) and 0.18 eV for Si (7%; 6 molecules; 0.11 eV in the final-state part alone). In tests on a few insulators and semiconductors, a line moved by 0.03 eV on average and 0.16 at most with the holes twice as far apart, at the same coverage (21 holes, in PBEsol); by 0.03 eV on average and 0.10 at most with a thicker slab (9 holes, in PBEsol); by 0.01 eV on average and 0.08 at most with a finer k-mesh (15 holes, in PBEsol); by 0.03 eV on average and 0.13 at most with a cutoff of 600 eV and exact projectors (9 holes, in r²SCAN). Between our thin slabs of one compound, the distance of the substrate's own lines from each other varies by up to about 0.4 eV (0.7 in SrTiO₃). No shift of a surface species from a free molecule was checked against measurements, and such a one also has the error of the face's vacuum level. The lines are for this coverage, and include the field of the species in the other cells. In three PBEsol tests outside metals, a quarter of the coverage moved a line by 0.14 to 0.37 eV, or 14 to 27% of the species' change to the vacuum level. A line also depends on its structure: bonds 0.02 Å shorter moved one molecule's Hf 4f by 0.22 eV.", "substrate": {"about": "Its own lines are of a hole on one atom near the clean slab's middle, which is only 4 Å under its outermost atoms, moved by their initial-state shifts to the mean of that element's atoms there.", "binding_energy_eV": {"Si 2p3/2": {"r²SCAN": 104.67, "HSE06": 104.68, "PBEsol": 104.55}, "N 1s": {"r²SCAN": 400.42, "HSE06": 400.44, "PBEsol": 400.55}}, "standard_deviation_of_those_atoms'_levels_in_r²SCAN_eV": {"Si": 0.05, "N": 0.1}, "electronic_permittivity_in_the_slab's_middle_in_r²SCAN": 4.1, "change_of_the_vacuum_level_from_the_clean_face's_in_r²SCAN_eV": -0.08}, "lines": [{"line": "Zr 3d5/2", "atom": "Zr1", "which_is": "Zr in Zr(NEtMe)4 (which has no bond to the surface), bonded to 4 N", "atoms_like_it_with_itself": 1, "bond_lengths_ang": {"N": [2.06, 2.07, 2.08, 2.08]}, "height_over_the_clean_face's_outermost_heavy_atom_ang": 3.7, "binding_energy_eV": {"r²SCAN": 184.61, "HSE06": 184.61, "PBEsol": 184.3}, "shifts": [{"from": "free Zr(NEtMe)4's Zr bonded to 4 N", "eV": {"r²SCAN": -0.54, "HSE06": -0.54, "PBEsol": -0.57}, "initial-state_part_in_r²SCAN_eV": 0.18, "final-state_part_in_r²SCAN_eV": -0.72}], "in_r²SCAN": {"bader_charge_without_and_with_the_hole_e": [2.33, 2.22], "species'_gain_of_bader_electrons_with_the_hole": 0.07, "correction_for_the_hole's_images_already_included_eV": 2.69}}, {"line": "N 1s", "atom": "N2", "which_is": "N in Zr(NEtMe)4 (which has no bond to the surface), bonded to 2 C and Zr", "atoms_like_it_with_itself": 4, "bond_lengths_ang": {"C": [1.45, 1.46], "Zr": [2.07]}, "hydrogen_bonds": ["accepted from N, 2.39 Å from the H"], "height_over_the_clean_face's_outermost_heavy_atom_ang": 3.0, "binding_energy_eV": {"r²SCAN": 402.0, "HSE06": 402.04, "PBEsol": 402.16}, "shifts": [{"from": "the substrate's own line", "eV": {"r²SCAN": 1.58, "HSE06": 1.61, "PBEsol": 1.61}, "initial-state_part_in_r²SCAN_eV": 1.42, "final-state_part_in_r²SCAN_eV": 0.16}, {"from": "free Zr(NEtMe)4's N bonded to 2 C and Zr", "eV": {"r²SCAN": -0.65, "HSE06": -0.63, "PBEsol": -0.67}, "initial-state_part_in_r²SCAN_eV": 0.15, "final-state_part_in_r²SCAN_eV": -0.8}], "in_r²SCAN": {"bader_charge_without_and_with_the_hole_e": [-1.3, -1.21], "species'_gain_of_bader_electrons_with_the_hole": 0.07, "range_of_the_like_atoms'_initial-state_shifts_from_this_one_eV": [-0.18, 0.06], "correction_for_the_hole's_images_already_included_eV": 2.64}}, {"line": "C 1s", "atom": "C3", "which_is": "C in Zr(NEtMe)4 (which has no bond to the surface), bonded to 3 H and N", "atoms_like_it_with_itself": 4, "bond_lengths_ang": {"H": [1.09, 1.1, 1.1], "N": [1.45]}, "height_over_the_clean_face's_outermost_heavy_atom_ang": 2.4, "binding_energy_eV": {"r²SCAN": 289.67, "HSE06": 289.69, "PBEsol": 289.6}, "shifts": [{"from": "free Zr(NEtMe)4's C bonded to 3 H and N (the mean of 4 such atoms, at 290.77 eV in r²SCAN, which lie from 290.72 to 290.89)", "eV": {"r²SCAN": -1.11, "HSE06": -1.11, "PBEsol": -1.15}, "initial-state_part_in_r²SCAN_eV": -0.25, "final-state_part_in_r²SCAN_eV": -0.86}], "in_r²SCAN": {"bader_charge_without_and_with_the_hole_e": [0.4, -0.76], "species'_gain_of_bader_electrons_with_the_hole": 0.06, "range_of_the_like_atoms'_initial-state_shifts_from_this_one_eV": [-0.02, 0.22], "correction_for_the_hole's_images_already_included_eV": 2.58}}, {"line": "C 1s", "atom": "C4", "which_is": "C in Zr(NEtMe)4 (which has no bond to the surface), bonded to 2 H, N and C", "atoms_like_it_with_itself": 4, "bond_lengths_ang": {"H": [1.1, 1.1], "N": [1.45], "C": [1.52]}, "height_over_the_clean_face's_outermost_heavy_atom_ang": 3.4, "binding_energy_eV": {"r²SCAN": 290.19, "HSE06": 290.23, "PBEsol": 290.18}, "shifts": [{"from": "free Zr(NEtMe)4's C bonded to 2 H, N and C", "eV": {"r²SCAN": -0.59, "HSE06": -0.59, "PBEsol": -0.62}, "initial-state_part_in_r²SCAN_eV": 0.2, "final-state_part_in_r²SCAN_eV": -0.79}], "in_r²SCAN": {"bader_charge_without_and_with_the_hole_e": [0.38, -0.74], "species'_gain_of_bader_electrons_with_the_hole": 0.05, "range_of_the_like_atoms'_initial-state_shifts_from_this_one_eV": [-0.12, 0.04], "correction_for_the_hole's_images_already_included_eV": 2.65}}, {"line": "C 1s", "atom": "C5", "which_is": "C in Zr(NEtMe)4 (which has no bond to the surface), bonded to 3 H and C", "atoms_like_it_with_itself": 4, "bond_lengths_ang": {"H": [1.09, 1.09, 1.09], "C": [1.53]}, "height_over_the_clean_face's_outermost_heavy_atom_ang": 2.9, "binding_energy_eV": {"r²SCAN": 289.28, "HSE06": 289.3, "PBEsol": 289.26}, "shifts": [{"from": "free Zr(NEtMe)4's C bonded to 3 H and C", "eV": {"r²SCAN": -0.81, "HSE06": -0.8, "PBEsol": -0.83}, "initial-state_part_in_r²SCAN_eV": 0.07, "final-state_part_in_r²SCAN_eV": -0.88}], "in_r²SCAN": {"bader_charge_without_and_with_the_hole_e": [0.09, -1.07], "species'_gain_of_bader_electrons_with_the_hole": 0.05, "range_of_the_like_atoms'_initial-state_shifts_from_this_one_eV": [-0.02, 0.27], "correction_for_the_hole's_images_already_included_eV": 2.61}}], "agreement_of_the_functionals": {"shifts_whose_sign_they_agree_on": 6, "shifts_whose_sign_they_disagree_on": 0, "their_mean_span": "0.03 eV, or 4% of the shifts' mean size"}, "clean_face's_top_atoms'_binding_energies_in_r²SCAN_eV": ["N bonded to 2 H and Si, 0.0 Å deep: 402.16", "N bonded to H and 2 Si, 1.5 Å deep: 400.95", "N bonded to 3 Si, 1.2 Å deep: 400.59", "N bonded to 3 Si, 2.9 Å deep: 400.64"], "structure": {"about": "In Å, with z along the outward normal. The atoms with lines are numbered, and the rest of the species and the slab's nearest atoms follow.", "cell_ang": [[13.158, 0.0, 0.0], [-6.579, 11.395, 0.0], [0.0, 0.0, 27.0]], "atoms": ["Zr1 0.00 0.00 0.00", "N2 -1.96 0.22 -0.62", "C3 0.62 2.91 -1.25", "C4 0.55 -3.05 -0.28", "C5 -3.41 2.28 -0.73", "C -2.73 1.21 0.13", "C -2.81 -0.67 -1.39", "H -2.67 2.87 -1.27", "H -4.09 1.84 -1.46", "H -3.99 2.95 -0.09", "H -3.50 0.70 0.74", "H -2.06 1.71 0.84", "H -2.19 -1.36 -1.98", "H -3.47 -1.27 -0.74", "H -3.44 -0.14 -2.11", "C -0.32 -1.58 3.92", "C 0.67 -1.01 2.90", "N 0.14 0.06 2.07", "C -0.18 1.25 2.84", "H -1.23 -1.93 3.42", "H -0.61 -0.83 4.65", "H 0.13 -2.42 4.46", "H 1.56 -0.66 3.44", "H 1.01 -1.82 2.24", "H -1.07 1.15 3.46", "H -0.35 2.10 2.17", "H 0.66 1.53 3.50", "C -0.87 -3.10 0.27", "N 0.97 -1.71 -0.65", "C 2.30 -1.76 -1.25", "H -1.60 -2.87 -0.51", "H -1.01 -2.40 1.10", "H -1.09 -4.09 0.66", "H 1.25 -3.47 0.47", "H 0.63 -3.72 -1.15", "H 2.60 -0.77 -1.62", "H 2.32 -2.45 -2.10", "H 3.06 -2.10 -0.53", "C 2.73 2.75 0.87", "C 2.41 1.67 -0.16", "N 1.03 1.67 -0.63", "H 3.76 2.64 1.22", "H 2.06 2.68 1.73", "H 2.64 3.75 0.44", "H 2.63 0.69 0.29", "H 3.10 1.77 -1.01", "H 1.36 3.25 -1.99", "H 0.49 3.73 -0.52", "H -0.33 2.78 -1.77", "H -3.33 -2.37 -3.56", "H -1.54 1.12 -2.80", "H 0.09 -1.85 -2.79", "H 1.76 1.03 -2.81", "H 3.99 -1.65 -3.54", "H -0.29 4.30 -3.55", "H -2.62 2.14 -3.57", "H 2.07 -1.89 -4.47", "H 3.24 1.43 -3.50", "H -2.57 -0.59 -4.47", "H 0.87 2.76 -4.47", "H -0.29 -3.30 -3.54", "N -1.94 1.41 -3.68", "N 2.27 1.22 -3.66", "N 0.01 -2.35 -3.66", "N 4.65 -2.40 -3.66", "H -6.65 2.00 -2.80", "H -4.71 -2.92 -2.80", "H 5.15 -2.60 -2.80", "N 0.02 5.26 -3.66", "N -4.31 -2.58 -3.66", "H -0.07 5.78 -2.80", "H -4.51 1.91 -4.47", "H -4.72 4.66 -2.79"]}, "run_times": ["the ground state of a slab in VASP, in PBEsol and then r²SCAN and then HSE06, with its answer to a field (208 atoms): 2,417 s on 16 vCPUs (AMD EPYC).", "a core hole of a slab in VASP, in PBEsol and then r²SCAN and then HSE06, 5 runs (208 atoms): 1,098 to 1,859 s each on 16 vCPUs (AMD EPYC)."]}